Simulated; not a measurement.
{"material": "V₃Si on InGaAs₂(110)", "family": "semiconductors under one contact", "design": {"semiconductor": "InGaAs2", "face": "(110)", "contact": "V3Si"}, "name": "V₃Si on InGaAs₂(110)", "semiconductor": "InGaAs2", "semiconductor_face": "(110)", "contact": "V3Si", "contact_structure": "A15", "contact_space_group": "Pm-3n", "spin": "none, so any magnetic order is left out", "terminating_element": null, "segregated_element": null, "method": "Periodic cells of alternating semiconductor and contact, each with two interfaces and its own orientation of the contact, which takes the strain. The learned potential PET-MAD chose each cell's endings and arrangement. Our DFT code then relaxed all but the semiconductor's middle in r²SCAN (PAW, 480 eV). A barrier joins r²SCAN's Fermi level to the bulk's HSE06 band edges through the electrostatic potential in that middle, with spin–orbit coupling in the valence edge. It and the interface energy are means of the cell's two interfaces. The interface energy is against the bulk semiconductor and the strained contact, whose strain energy is the learned potential's, at the chemical potentials given, which are in the middle of any range that is left free, and against the pure element for any added atoms. That with no reservoir has each cell at the potentials that favour it least, of those that the two crystals allow with the difference between the two mixed elements held as given. A relaxation has settled once its forces are under 0.12 eV/Å and the next step promises under 0.03 eV, or once they are under 0.35 eV/Å and two steps have gained under 0.03 eV.", "check_against_measurements": {"summary": "The calculated electron barriers were compared with 84 published values, for cleanly laid metals and a few silicides on 16 semiconductors, and their difference between two semiconductors under one contact was 0.42 eV off (root mean square), or 0.38 eV without two partly finished cases. Diamond, SiC, GaN and ZnO were then set aside, as their barriers had been 0.6 to 1.2 eV off in separate checks of changing the contact, and on the other eleven it was 0.30 eV off, against 0.58 eV for predicting none, with barriers that were 0.16 eV too low on average, and nearly 0.4 eV on ZnS, ZnTe and CdTe. The difference between two contacts on one III–V crystal was worse than predicting none, and so was that between two nitrides or other such compounds on Si or Ge. On Ge, counting a later comparison, six of the seven contacts that were calculated under 0.35 eV measure 0.49 to 0.60. The ordered alloys, InAs, GaSb, AlSb, AlP, BP, BAs, BeTe, CdSe, the polar faces of CdS, compound contacts on any of these but Si and Ge, hole barriers, interface energies and the effect of changing the face are unchecked.", "properties": {"electron barrier": {"bar": "missed, with an error in a change of 0.42 eV, against a bar of 0.40 and 1.50 for predicting no change, once two partly finished cases are counted", "least_change_taken_as_resolved": "0.45 eV"}}, "failed": {"a barrier's change between two contacts on one III–V crystal": "an error in a change of 0.22 eV, against a bar of 0.40 and 0.17 for predicting no change", "a barrier's change between two nitrides or other such compounds on Si or Ge": "an error in a change of 0.36 eV, against a bar of 0.40 and 0.26 for predicting no change"}}, "notes": ["with one cell, the barrier is that of the arrangement found, and another search could give a different one", "arsenic's chemical potential is against its layers as r²SCAN relaxed them, which lie much further apart than in grey arsenic", "every interface is clean and at 0 K; the search lets the outer 3 to 4 Å of each crystal mix, which for a reactive metal can take up most or all of the contact, as that may be only 11 Å thick", "the search is short and can miss the lowest arrangement, and the barriers have no image lowering or band bending", "the k-mesh is shifted to leave out the zone's centre, so states at a band's very edge aren't sampled; a negative barrier means that the Fermi level lies in the band, and its size is rough", "VASP supplied the band edges' small steps from the k-mesh to the true extrema, and the spin–orbit shift", "the two mixed elements' chemical potentials differ as the energies of formation of InAs and GaAs do, or as nearly as the contact allows", "InGaAs₂ is an ordered crystal, which stands for the alloy with equal parts"], "caution": "Some of these results are doubtful; see the notes after them.", "electron_barrier_eV": -0.14, "hole_barrier_eV": 0.66, "hse06_band_gap_eV": 0.52, "interface_energy_J_per_m2": 0.88, "interface_energy_with_no_reservoir_J_per_m2": 1.52, "values_are": "means over the cells", "cells_without_a_result": 0, "barrier_standard_error_eV": 0.14, "barrier_standard_error_is": "from the 0.14 eV by which such a contact's cells usually scatter", "chemical_potentials_against_the_elements_eV": {"In": -0.36, "Ga": -0.49, "As": -0.36, "V": -0.34, "Si": -1.01}, "cells": [{"contact_face": "(110)", "contact_strains_percent": [3.3, 2.5], "area_angstrom2": 98.4, "formula": "As53Ga24In24Si18V72", "electron_barrier_eV": -0.14, "hole_barrier_eV": 0.66, "interface_energy_J_per_m2": 0.88, "rough_electron_barriers_at_the_semiconductors_upper_and_lower_faces_from_the_field_in_its_middle_eV": [-0.2, -0.08], "depth_of_the_deepest_atom_whose_bonding_differs_from_the_bulks_angstrom": 3.9, "k_mesh": [4, 2, 1], "largest_force_eV_per_angstrom": 0.057, "relaxation_settled": true, "thickest_mixed_layer_angstrom": 1.1, "contact_atoms": 90, "contact_atoms_over_3.6_angstrom_from_the_semiconductors": 53, "structure_from_the_learned_potential": {"lattice_angstrom": [[8.308, 0.0, 0.0], [0.0, 11.84, 0.0], [3.063, -1.363, 37.627]], "species": ["V", "V", "V", "V", "V", "V", "Si", "Si", "Si", "Si", "Si", "Si", "V", "V", "V", "V", "V", "V", "V", "V", "V", "V", "V", "V", "As", "V", "V", "V", "V", "V", "As", "As", "As", "As", "As", "V", "As", "In", "As", "As", "In", "In", "In", "Ga", "Ga", "As", "Ga", "Ga", "As", "As", "As", "As", "In", "As", "In", "As", "In", "As", "In", "Ga", "As", "Ga", "As", "Ga", "As", "Ga", "As", "As", "In", "As", "In", "As", "In", "As", "In", "Ga", "As", "Ga", "As", "Ga", "As", "Ga", "As", "As", "In", "As", "In", "As", "In", "As", "In", "Ga", "As", "Ga", "As", "Ga", "As", "Ga", "As", "As", "As", "As", "As", "In", "In", "In", "In", "Ga", "Ga", "Ga", "As", "Ga", "As", "As", "As", "In", "In", "As", "In", "As", "In", "As", "As", "As", "As", "Ga", "Ga", "As", "As", "Ga", "Ga", "V", "V", "V", "V", "V", "V", "V", "V", "V", "V", "V", "V", "V", "V", "V", "V", "V", "V", "Si", "Si", "Si", "Si", "Si", "Si", "V", "V", "V", "V", "V", "V", "V", "V", "V", "V", "V", "V", "V", "V", "V", "V", "V", "V", "Si", "Si", "Si", "Si", "Si", "Si", "V", "V", "V", "V", "V", "V", "V", "V", "V", "V", "V", "V"], "cartesian_positions_angstrom": [[6.865, 11.132, -15.076], [4.087, 6.225, -14.994], [6.895, 2.297, -15.023], [4.082, 3.276, -14.995], [1.362, 7.193, -14.985], [1.367, 10.133, -15.033], [0.635, 0.749, -14.455], [4.749, 0.787, -14.277], [6.205, 4.758, -14.216], [7.576, 8.655, -14.291], [2.014, 4.736, -14.174], [3.422, 8.682, -14.193], [5.406, 10.13, -13.525], [5.581, 7.272, -13.447], [8.199, 6.129, -13.424], [2.658, 2.258, -13.399], [2.809, 11.192, -13.332], [0.042, 3.272, -13.294], [5.451, 2.782, -12.834], [6.864, 0.804, -12.854], [4.114, 4.79, -12.695], [1.353, 8.748, -12.667], [-0.026, 10.62, -12.832], [2.723, 6.725, -12.61], [1.104, 0.905, -11.997], [4.291, 0.382, -11.742], [6.96, 8.349, -11.845], [1.441, 4.428, -11.667], [6.79, 5.085, -11.61], [4.114, 9.181, -11.588], [6.292, 10.803, -11.334], [0.528, 6.804, -11.156], [4.858, 6.694, -11.142], [7.178, 2.589, -11.117], [3.57, 2.891, -11.093], [1.912, 10.711, -10.899], [0.099, 10.295, -9.274], [2.21, 8.353, -9.596], [3.871, 11.014, -9.53], [-0.035, 4.864, -9.457], [1.301, 2.425, -9.494], [5.929, 8.834, -9.232], [5.386, 3.905, -9.133], [8.195, 11.818, -7.272], [4.314, 5.696, -7.315], [6.198, 1.56, -7.466], [0.113, 5.987, -7.226], [4.2, 11.98, -7.192], [2.289, 7.173, -7.292], [1.988, 1.326, -7.242], [6.259, 7.236, -7.209], [0.0, 10.478, -5.193], [6.231, 8.88, -5.193], [0.0, 4.557, -5.193], [6.231, 2.96, -5.193], [4.154, 10.478, -5.193], [2.077, 8.88, -5.193], [4.154, 4.557, -5.193], [2.077, 2.96, -5.193], [0.0, 0.0, -3.116], [6.231, 7.283, -3.116], [0.0, 5.92, -3.116], [6.231, 1.363, -3.116], [4.154, 0.0, -3.116], [2.077, 7.283, -3.116], [4.154, 5.92, -3.116], [2.077, 1.363, -3.116], [0.0, 10.478, -1.038], [6.231, 8.88, -1.038], [0.0, 4.557, -1.038], [6.231, 2.96, -1.038], [4.154, 10.478, -1.038], [2.077, 8.88, -1.038], [4.154, 4.557, -1.038], [2.077, 2.96, -1.038], [0.0, 0.0, 1.038], [6.231, 7.283, 1.038], [0.0, 5.92, 1.038], [6.231, 1.363, 1.038], [4.154, 0.0, 1.038], [2.077, 7.283, 1.038], [4.154, 5.92, 1.038], [2.077, 1.363, 1.038], [0.0, 10.478, 3.116], [6.231, 8.88, 3.116], [0.0, 4.557, 3.116], [6.231, 2.96, 3.116], [4.154, 10.478, 3.116], [2.077, 8.88, 3.116], [4.154, 4.557, 3.116], [2.077, 2.96, 3.116], [0.0, 0.0, 5.193], [6.231, 7.283, 5.193], [0.0, 5.92, 5.193], [6.231, 1.363, 5.193], [4.154, 0.0, 5.193], [2.077, 7.283, 5.193], [4.154, 5.92, 5.193], [2.077, 1.363, 5.193], [8.309, 10.457, 7.276], [4.128, 10.452, 7.282], [-0.002, 4.565, 7.281], [4.161, 4.588, 7.3], [6.214, 8.881, 7.236], [2.093, 2.989, 7.25], [6.223, 2.974, 7.263], [2.064, 8.85, 7.269], [0.078, 11.877, 9.299], [4.137, 11.819, 9.347], [8.276, 5.921, 9.353], [6.227, 1.268, 9.284], [4.133, 5.914, 9.403], [2.111, 1.388, 9.336], [6.207, 7.305, 9.354], [2.048, 7.281, 9.406], [6.327, 9.304, 11.029], [2.109, 9.068, 11.298], [8.118, 4.393, 11.346], [6.106, 2.749, 11.374], [4.076, 4.414, 11.434], [1.96, 2.877, 11.466], [0.07, 10.847, 11.555], [4.13, 10.668, 11.626], [1.603, 6.497, 13.08], [7.296, 7.931, 13.128], [7.683, 5.21, 13.666], [3.77, 5.306, 13.735], [2.33, 1.394, 13.76], [6.437, 1.378, 13.764], [1.028, 9.375, 13.802], [5.112, 9.305, 13.826], [0.093, 11.743, 14.293], [3.197, 10.931, 14.346], [0.356, 2.864, 14.475], [3.024, 7.788, 14.499], [5.633, 3.686, 14.531], [5.756, 6.849, 14.554], [0.25, 7.28, 15.337], [1.582, 5.294, 15.368], [4.38, 1.41, 15.374], [5.798, 11.316, 15.388], [7.218, 9.308, 15.403], [2.982, 3.33, 15.431], [7.066, 4.778, 16.066], [1.539, 0.874, 16.082], [7.22, 1.966, 16.093], [1.722, 9.846, 16.104], [4.426, 5.845, 16.142], [4.343, 8.762, 16.169], [7.881, 11.287, 16.875], [3.698, 11.283, 16.889], [2.308, 7.301, 16.907], [0.906, 3.353, 16.932], [6.476, 7.309, 16.927], [5.075, 3.354, 16.967], [0.227, 5.828, 17.674], [0.254, 8.8, 17.653], [5.812, 9.808, 17.672], [2.983, 4.829, 17.704], [2.994, 1.878, 17.7], [5.775, 0.9, 17.703], [3.014, 9.292, 18.5], [5.777, 5.342, 18.55], [0.24, 1.386, 18.527], [4.388, 7.307, 18.546], [7.164, 3.372, 18.553], [1.625, 11.263, 18.502], [4.418, 11.774, 19.364], [7.169, 7.806, 19.364], [1.625, 3.862, 19.39], [7.166, 10.779, 19.358], [1.62, 6.809, 19.366], [4.385, 2.875, 19.406], [0.918, 9.276, 20.112], [3.704, 5.336, 20.17], [6.482, 1.408, 20.157], [5.092, 9.288, 20.135], [7.851, 5.342, 20.155], [2.323, 1.399, 20.156], [2.978, 10.75, 20.83], [5.771, 6.821, 20.942], [0.243, 2.882, 20.937], [3.019, 7.81, 20.901], [5.788, 3.869, 20.957], [0.255, 11.758, 20.908], [0.227, 7.312, 21.748], [3.032, 3.369, 21.804], [5.797, 11.269, 21.729], [1.624, 5.332, 21.766], [4.417, 1.421, 21.783], [7.159, 9.282, 21.764]]}, "structure_relaxed_in_r2scan": {"lattice_angstrom": [[8.308, 0.0, 0.0], [0.0, 11.84, 0.0], [3.045, -1.327, 37.598]], "species": ["V", "V", "V", "V", "V", "V", "Si", "Si", "Si", "Si", "Si", "Si", "V", "V", "V", "V", "V", "V", "V", "V", "V", "V", "V", "V", "As", "V", "V", "V", "V", "V", "As", "As", "As", "As", "As", "V", "As", "In", "As", "As", "In", "In", "In", "Ga", "Ga", "As", "Ga", "Ga", "As", "As", "As", "As", "In", "As", "In", "As", "In", "As", "In", "Ga", "As", "Ga", "As", "Ga", "As", "Ga", "As", "As", "In", "As", "In", "As", "In", "As", "In", "Ga", "As", "Ga", "As", "Ga", "As", "Ga", "As", "As", "In", "As", "In", "As", "In", "As", "In", "Ga", "As", "Ga", "As", "Ga", "As", "Ga", "As", "As", "As", "As", "As", "In", "In", "In", "In", "Ga", "Ga", "Ga", "As", "Ga", "As", "As", "As", "In", "In", "As", "In", "As", "In", "As", "As", "As", "As", "Ga", "Ga", "As", "As", "Ga", "Ga", "V", "V", "V", "V", "V", "V", "V", "V", "V", "V", "V", "V", "V", "V", "V", "V", "V", "V", "Si", "Si", "Si", "Si", "Si", "Si", "V", "V", "V", "V", "V", "V", "V", "V", "V", "V", "V", "V", "V", "V", "V", "V", "V", "V", "Si", "Si", "Si", "Si", "Si", "Si", "V", "V", "V", "V", "V", "V", "V", "V", "V", "V", "V", "V"], "cartesian_positions_angstrom": [[6.899, 11.113, -15.062], [4.091, 6.202, -14.969], [6.907, 2.241, -14.988], [4.119, 3.249, -14.97], [1.39, 7.19, -14.969], [1.368, 10.092, -15.011], [0.672, 0.707, -14.441], [4.759, 0.744, -14.266], [6.221, 4.743, -14.231], [7.584, 8.635, -14.296], [2.034, 4.726, -14.192], [3.454, 8.649, -14.187], [5.444, 10.116, -13.527], [5.597, 7.217, -13.451], [8.231, 6.11, -13.425], [2.683, 2.246, -13.434], [2.827, 11.124, -13.33], [0.038, 3.284, -13.374], [5.47, 2.768, -12.811], [6.887, 0.79, -12.846], [4.119, 4.776, -12.687], [1.364, 8.718, -12.643], [-0.001, 10.59, -12.775], [2.733, 6.678, -12.594], [1.192, 0.874, -11.966], [4.232, 0.372, -11.716], [6.922, 8.366, -11.833], [1.442, 4.427, -11.637], [6.775, 5.111, -11.636], [4.164, 9.129, -11.551], [6.251, 10.816, -11.331], [0.463, 6.8, -11.145], [4.886, 6.693, -11.097], [7.329, 2.64, -11.167], [3.555, 2.887, -11.096], [1.834, 10.665, -10.906], [0.11, 10.29, -9.211], [2.245, 8.3, -9.638], [3.836, 10.919, -9.52], [-0.141, 4.888, -9.39], [1.302, 2.514, -9.464], [5.956, 8.931, -9.178], [5.361, 3.898, -9.161], [8.198, 11.836, -7.27], [4.3, 5.69, -7.344], [6.175, 1.561, -7.482], [0.099, 6.032, -7.214], [4.179, 11.964, -7.225], [2.285, 7.186, -7.299], [1.986, 1.346, -7.248], [6.237, 7.252, -7.214], [0.0, 10.478, -5.193], [6.231, 8.88, -5.193], [0.0, 4.557, -5.193], [6.231, 2.96, -5.193], [4.154, 10.478, -5.193], [2.077, 8.88, -5.193], [4.154, 4.557, -5.193], [2.077, 2.96, -5.193], [0.0, 0.0, -3.116], [6.231, 7.283, -3.116], [0.0, 5.92, -3.116], [6.231, 1.363, -3.116], [4.154, 0.0, -3.116], [2.077, 7.283, -3.116], [4.154, 5.92, -3.116], [2.077, 1.363, -3.116], [0.0, 10.478, -1.038], [6.231, 8.88, -1.038], [0.0, 4.557, -1.038], [6.231, 2.96, -1.038], [4.154, 10.478, -1.038], [2.077, 8.88, -1.038], [4.154, 4.557, -1.038], [2.077, 2.96, -1.038], [0.0, 0.0, 1.038], [6.231, 7.283, 1.038], [0.0, 5.92, 1.038], [6.231, 1.363, 1.038], [4.154, 0.0, 1.038], [2.077, 7.283, 1.038], [4.154, 5.92, 1.038], [2.077, 1.363, 1.038], [0.0, 10.478, 3.116], [6.231, 8.88, 3.116], [0.0, 4.557, 3.116], [6.231, 2.96, 3.116], [4.154, 10.478, 3.116], [2.077, 8.88, 3.116], [4.154, 4.557, 3.116], [2.077, 2.96, 3.116], [0.0, 0.0, 5.193], [6.231, 7.283, 5.193], [0.0, 5.92, 5.193], [6.231, 1.363, 5.193], [4.154, 0.0, 5.193], [2.077, 7.283, 5.193], [4.154, 5.92, 5.193], [2.077, 1.363, 5.193], [8.32, 10.45, 7.261], [4.135, 10.438, 7.255], [0.014, 4.576, 7.28], [4.178, 4.601, 7.295], [6.227, 8.861, 7.257], [2.109, 2.999, 7.259], [6.238, 2.983, 7.27], [2.071, 8.827, 7.302], [0.085, 11.871, 9.289], [4.135, 11.815, 9.311], [8.31, 5.9, 9.392], [6.232, 1.267, 9.26], [4.153, 5.906, 9.427], [2.114, 1.396, 9.326], [6.236, 7.29, 9.376], [2.079, 7.279, 9.449], [6.404, 9.346, 10.995], [2.237, 9.058, 11.384], [8.125, 4.362, 11.378], [6.11, 2.712, 11.391], [4.096, 4.397, 11.448], [1.981, 2.853, 11.512], [0.167, 10.848, 11.538], [4.214, 10.724, 11.577], [1.564, 6.558, 13.072], [7.241, 7.938, 13.136], [7.651, 5.226, 13.672], [3.705, 5.371, 13.69], [2.278, 1.354, 13.774], [6.429, 1.435, 13.778], [1.02, 9.405, 13.822], [5.089, 9.298, 13.802], [0.021, 11.754, 14.319], [3.221, 10.941, 14.361], [0.319, 2.867, 14.507], [3.029, 7.827, 14.492], [5.546, 3.735, 14.505], [5.688, 6.87, 14.568], [0.235, 7.28, 15.332], [1.575, 5.314, 15.412], [4.37, 1.416, 15.399], [5.788, 11.312, 15.401], [7.187, 9.312, 15.43], [2.972, 3.346, 15.448], [7.105, 4.774, 16.074], [1.54, 0.891, 16.119], [7.202, 1.947, 16.121], [1.678, 9.848, 16.126], [4.398, 5.792, 16.138], [4.366, 8.807, 16.169], [7.874, 11.296, 16.905], [3.675, 11.286, 16.906], [2.317, 7.329, 16.915], [0.898, 3.356, 16.954], [6.45, 7.291, 16.938], [5.089, 3.362, 16.966], [0.222, 5.844, 17.664], [0.236, 8.801, 17.652], [5.79, 9.817, 17.673], [2.986, 4.847, 17.699], [3.011, 1.882, 17.687], [5.758, 0.903, 17.695], [3.006, 9.295, 18.509], [5.77, 5.336, 18.539], [0.242, 1.391, 18.527], [4.373, 7.309, 18.575], [7.158, 3.374, 18.56], [1.612, 11.263, 18.521], [4.4, 11.767, 19.376], [7.151, 7.803, 19.379], [1.622, 3.858, 19.399], [7.156, 10.772, 19.364], [1.617, 6.812, 19.37], [4.39, 2.887, 19.405], [0.908, 9.277, 20.1], [3.706, 5.338, 20.162], [6.478, 1.405, 20.14], [5.081, 9.291, 20.133], [7.844, 5.347, 20.14], [2.326, 1.403, 20.152], [2.975, 10.754, 20.827], [5.764, 6.822, 20.917], [0.248, 2.898, 20.898], [3.013, 7.807, 20.878], [5.792, 3.86, 20.923], [0.248, 11.766, 20.879], [0.231, 7.316, 21.724], [3.032, 3.379, 21.787], [5.8, 11.273, 21.712], [1.609, 5.343, 21.746], [4.423, 1.419, 21.792], [7.154, 9.303, 21.75]]}}], "notes_on_the_results": {"notes": ["in cell 1 the two interfaces together are rich in the semiconductor's anions, as the search could choose among a face's endings and add atoms; a real contact with fewer to draw on could have another barrier", "at electron barriers under 0.17 eV the Fermi level is inside r²SCAN's own conduction band, whose electrons may hold the barrier up", "the search could add or remove atoms at the chemical potentials given, as if from a reservoir, and the interface energy includes what that gained; had the two crystals been their only source, with pure elements left over or the alloy's proportions shifted, the same cells would give 1.52 J/m², or less if those elements reacted in turn", "the calculated gap is 0.2 to 0.4 eV narrower than the measured one"]}, "run_times": ["structure search with the learned potential PET-MAD (191 atoms): 1,281 s on 16 vCPUs (AMD EPYC).", "r²SCAN relaxation in our DFT code (191 atoms): 185 s on 60 vCPUs (AMD EPYC).", "r²SCAN single point in our DFT code (191 atoms): 1,098 s on 60 vCPUs (Intel Xeon)."]}